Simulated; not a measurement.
{"formula": "Ti5Nb", "space_group": "Amm2", "property": "Bader charges", "method": {"name": "r²SCAN, with Bader's analysis of the density", "program": "our DFT code", "known_error": "In our tests on over 100 crystals, our DFT code's and VASP's mean charges of an element differed by 0.01 e in the median, and by about 0.3 e at most, in perchlorates, where our DFT code's match a calculation with all the electrons."}, "notes": ["Sites are numbered by element in the order of the structure's list, and are given only where an element's atoms differ by 0.05 e or more.", "A Bader charge is not an oxidation state: in a salt it's usually smaller, and in an alloy it also counts how the atoms share the space.", "Our own script averages the atoms' charges, and gives any maximum of the density on a bond between two like atoms of a non-metal or metalloid to those atoms.", "Electrons between the atoms, as in an electride, count as an atom's unless the density has a maximum there."], "caution": "The crystal's structure or ground state is in some doubt; see the notes after the results.", "structure": {"cell": {"a": 4.449, "b": 3.293, "c": 14.373}, "sites": [["Ti", "2a", 0, 0, 0], ["Ti", "2a", 0, 0, 0.331], ["Ti", "2a", 0, 0, 0.664], ["Ti", "2b", 0.5, 0, 0.1943], ["Ti", "2b", 0.5, 0, 0.8627], ["Nb", "2b", 0.5, 0, 0.5263]], "relaxed_in": "r²SCAN", "starting_structure": "a calculated one from the Alexandria database"}, "values": {"mean_charges_e": {"Ti": 0.27, "Nb": -1.36}, "charges_of_unlike_sites_e": {"Ti1": 0.47, "Ti2": 0.06, "Ti3": 0.29, "Ti4": 0.24, "Ti5": 0.29}, "mean_basin_volumes_Å3": {"Ti": 15.9, "Nb": 25.7}}, "ground_state": {"method": "r²SCAN", "program": "our DFT code", "energy_above_hull_meV_per_atom": 66, "magnetic_order": "antiferromagnetic"}, "notes_on_the_results": {"notes": ["The remaining notes are on the crystal's structure and ground state.", "Started from a learned potential's guess instead, DFT relaxes the crystal into another form, with space group Amm2 and 17.50 Å³ per atom, which is 7 meV per atom lower, and which the energy above the hull doesn't count.", "Only some starts reach its moments, and DFT often gives such a metal moments that the real one lacks, so this one's may not be real.", "In its magnetic order, a distortion strains the crystal by up to 0.3% and shifts atoms by up to 0.03 Å, which is averaged out in the structure that is given."]}, "run_times": {"this_property": ["Our DFT code, r²SCAN single point with Bader charges (12 atoms, 480 k-points, spin-polarised): 2.2 min on 16 vCPUs (AMD EPYC)."]}}